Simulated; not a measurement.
{"formula": "CdZnTe2", "space_group": "R3m", "property": "lattice thermal conductivity", "of": {"temperature_K": 600}, "method": {"name": "the phonons' Boltzmann equation with three-phonon, four-phonon and isotope scattering, and wave-like tunnelling between branches, on forces from r²SCAN+rVV10", "program": "The DFT code, phono3py 4.13 and FourPhonon 1.3, with our own scripts for the force constants", "known_error": "In our tests near 300 K, some in PBEsol, crystals that were too anharmonic for this method or had imaginary modes came out at 0.3 to 4 times the measured value."}, "notes": ["Cd and Zn are ordered here on sites with like surroundings, over which a real sample may mix them at random. The conductivity is the ordered model's. Scattering by disorder is left out, so the disordered alloy's may be several times lower, above all where it mixes unlike masses.", "An element's sites are numbered in the order in which the structure lists them.", "Wavevectors q are in the reciprocal axes of the conventional cell.", "The values leave out spin–orbit coupling.", "The remaining notes are on the crystal's structure and ground state.", "The gap in r²SCAN+rVV10 is typically 20 to 30% too narrow, by our tests.", "With spin–orbit coupling a gap in r²SCAN+rVV10 is usually too narrow, so it needn't be nearer the real one than the gap without."], "caution": "Some of these results are doubtful; see the notes after them.", "values": {"conductivity_W_per_m_K": null}, "structure": {"cell": {"a": 4.446, "c": 21.933}, "sites": [["Cd", "3a", 0, 0, 0], ["Zn", "3a", 0, 0, 0.4977], ["Te", "3a", 0, 0, 0.128], ["Te", "3a", 0, 0, 0.6176]], "relaxed_in": "r²SCAN+rVV10", "starting_structure": "a calculated one from the Alexandria database"}, "ground_state": {"method": "r²SCAN+rVV10", "program": "dft", "energy_above_hull_meV_per_atom": 21, "magnetic_order": "none"}, "notes_on_the_results": {"notes": ["The conductivity isn't settled, since in displacements as large as thermal motion's at 600 K the cubic forces are 32.0% of the harmonic ones, and we trust force constants of the lattice at rest only up to 30%. Its phonons' widths are on average 4.4% of their frequencies. The fitted force constants give no imaginary phonon.", "The solution itself came to 2.14 W/(m K), as a mean over directions. That and the figures below may be far off, and count as no values. In our tests, crystals that were too anharmonic mostly came out at 0.4 to 0.9 times their measured conductivities, but CuI at 4 times. The force constants were fitted to the forces in 150 randomly displaced supercells, with Born charges found by perturbation theory with r²SCAN.", "By direction, the solution came to 2.21 W/(m K) in the plane of a and b, and 2.01 along c.", "The heat capacity is 1.31 MJ/(m³ K). In displacements as large as classical thermal motion's, the cubic forces are 32% of the harmonic ones. The strongest bonds set that figure, which says little of a loosely held atom. Over all the modes, most of which carry little heat, the phonons' widths are on average 4.4% of their frequencies, and would be 2.2% without four-phonon scattering. Four-phonon collisions make 36% of the scattering of those that carry the heat.", "Half of the heat is carried by phonons below 31 cm⁻¹, and nine tenths below 78, in a spectrum that reaches 195. Half is carried by free paths of over 30 nm, in modes that hold 1.4% of the heat capacity. Half is carried by phonons that are faster than 1.7 km/s, and half by those that live longer than 19 ps. These medians follow whichever modes still carry the heat, so more scattering can raise them.", "By frequency, in steps of 10 cm⁻¹ from zero, the shares of the heat are 9, 21, 20, 16, 9, 8, 5, 3, 2 and 2%, with 5% above 100. By branch, counted from the lowest at each wavevector, the first 6 carry 23, 27, 18, 9, 18 and 3%, and the other 6 together 1%.", "These are the 8 modes with the largest shares of the heat on this mesh of 3,249 wavevectors, each with its number of equivalent wavevectors, its frequency, speed and lifetime, and their joint share: branch 3 at q = (1/19, 0, 0), ×6, 16 cm⁻¹, 3.6 km/s, 67 ps, 4.4%; branch 2 at q = (1/19, 0, 0), ×6, 8 cm⁻¹, 1.8 km/s, 180 ps, 3.0%; branch 1 at q = (1/19, 0, 0), ×6, 8 cm⁻¹, 1.9 km/s, 160 ps, 2.9%; branch 3 at q = (1/19, 0, 1/3), ×6, 23 cm⁻¹, 3.4 km/s, 44 ps, 2.4%; branch 1 at q = (1/19, 0, 1/3), ×6, 12 cm⁻¹, 1.8 km/s, 100 ps, 1.7%; branch 3 at q = (0, 1/19, 1/3), ×6, 24 cm⁻¹, 3.4 km/s, 28 ps, 1.6%; branch 1 at q = (1/19, 1/19, 1/3), ×12, 16 cm⁻¹, 1.9 km/s, 55 ps, 1.5%; branch 2 at q = (1/19, 0, 1/3), ×6, 13 cm⁻¹, 1.8 km/s, 91 ps, 1.5%. The modes nearest Γ also stand for the longer waves that the mesh misses, so their shares, and those of the lowest frequencies, depend on the mesh. The four-phonon rates are sampled at random, so the lifetime and share of a mode that is scattered mostly that way can be far off.", "It would be 71% higher without four-phonon scattering, 1% higher with one isotope of each element, and 2% lower by relaxation times, which treat every collision as resisting the flow. Tunnelling between modes gives 4% of it, or 0.09 W/(m K), which is left out of the shares of the heat above. Our own correction for the longest sound waves, which phono3py's mesh samples poorly, gives 10% of the conductivity. In grains of 100 nm, whose walls scatter every phonon, it is 1.50 W/(m K), or 70% as much. Of the heat in those grains, tunnelling aside, half is carried below 39 cm⁻¹ and nine tenths below 90, and the lowest three branches carry 58%. With the bulk crystal's tunnelling, the conductivity within such a grain is 1.58 W/(m K) along a, 1.58 along b and 1.33 along c. Tunnelling isn't calculated again for the mean values without four-phonon scattering, with one isotope of each element and in grains, but is held at 0.09 W/(m K).", "By the fitted force constants, the lowest optical mode at Γ is 33 cm⁻¹, moving the atoms mostly perpendicular to c, with 55% of its kinetic energy on Te (35% on Te1 and 20% on Te2), 25% on Cd and 21% on Zn; and the lowest mode of the waves that double the cell, at q = (0, 0, 3/2), is 25 cm⁻¹, moving the atoms mostly perpendicular to c, with 52% of its kinetic energy on Te (39% on Te2 and 14% on Te1) and 39% on Cd. Under 40 cm⁻¹ the fit can be off by tens of cm⁻¹, and can hide a weak instability.", "At 600 K its phonons are strongly damped. Heat then also shifts their frequencies, which is left out, and can change the value by a third or more.", "A separate calculation of its harmonic spectrum, by frozen waves, found no imaginary mode at its own wavevectors.", "The remaining notes are on the crystal's structure and ground state.", "Another structure of this formula, one from the Materials Project in space group I-42d, lies 18 meV per atom below the crystal."]}, "run_times": {"this_property": ["Drawing of randomly displaced supercells: 1 s on 4 vCPUs (AMD EPYC).", "r²SCAN+rVV10 single point, 98 runs: from 10 s (24 atoms, 12 k-points) to 26 s (32 atoms, 18 k-points) on 16 vCPUs (AMD EPYC), summing to 22 min.", "r²SCAN+rVV10 single point, 56 runs: from 11 s (16 atoms, 2×2×2 k-mesh) to 24 s (20 atoms, 12 k-points) on 4 vCPUs (AMD EPYC), summing to 18 min.", "r²SCAN DFPT permittivity and Born charges with their ground state (4 atoms, 196 k-points, 784-point k-mesh for the density and further k-points of its own for the field's response): 57 s on 4 vCPUs (AMD EPYC).", "phono3py and FourPhonon, phonon Boltzmann transport with three-phonon scattering and randomly sampled four-phonon processes, after a fit of force constants to given forces (4 atoms, 3,249 three-phonon q-points): 2.2 min on 16 vCPUs (Intel Xeon).", "Together these used 7.6 vCPU-hours."]}}